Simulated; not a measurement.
{"formula": "LuRh4B4", "space_group": "I4_1/acd", "property": "optical response and colour of a metal", "method": {"name": "r²SCAN", "program": "dft", "known_error": "In our tests on 21 metals, its reflectance near 633 nm missed the measured one by 4 percentage points in the median, but by 19 to 28 in copper, TiN and AuAl₂, and in an earlier test by 38 in VN."}, "notes": ["The spectrum is that of independent particles, without local fields or spin–orbit coupling. The free electrons' damping isn't calculated, but taken as 0.1 eV. The transitions between bands are smeared by 0.1 eV, and their lifetimes, which would smooth peaks and dips, are left out.", "A reflectance is a flat surface's at normal incidence, and the colour is that of its mirror reflection in daylight. They and ε are means over polarisations. The film is free-standing and has that mean ε, and the sunlight is AM1.5G. The sphere is far smaller than the wavelength, and a value for a range is a mean over photon energy.", "The lowest plasmon is taken as the first energy at which ε₁ rises through zero with an ε₂ under 2, or under 5 if that zero is sharp. The strongest peak of energy loss can lie far higher. Over 8 eV ε₁ often grazes zero, so the plasmon can be many eV wide, and another zero could have counted. Its energy hasn't been tested against measurement.", "The remaining notes are on the crystal's structure and ground state.", "A real form can lie above another if it is made at high pressure or temperature. DFT can also misrank two forms, as r²SCAN puts rutile above anatase, and hcp Co above bcc."], "caution": "The crystal's structure or ground state is in some doubt; see the notes after the results.", "values": {"unscreened_plasma_energy_of_free_electrons_eV": 2.35, "least_unscreened_plasma_energy_over_polarisations_eV": 2.25, "polarisation_of_plasmon_and_onset": "none, as they are those of the mean ε", "lowest_plasmon_eV": 21.51, "interband_onset_eV": null, "reflectance_percent": {"450 nm": 53, "550 nm": 53, "633 nm": 52, "650 nm": 52}, "permittivity_at_633_nm": {"ε1": 3.5, "ε2": 21}, "interband_ε2": {"0.5 eV": 86, "0.75 eV": 47, "1 eV": 25, "1.25 eV": 22, "1.5 eV": 26, "2 eV": 21, "3 eV": 14, "5 eV": 7.9}, "colour_CIELAB": {"L*": 78, "a*": -1, "b*": 0, "C*": 1}, "sunlight_absorbed_by_an_opaque_piece_percent": 44, "daylight_through_a_10_nm_film_percent": 21, "width_of_hyperbolic_range_eV": 0.0, "absorption_of_a_small_sphere_in_water_um2_per_um3": {"400 to 700 nm": 14, "700 to 1350 nm": 5.6}, "mean_interband_ε2_from_800_to_2500_nm": 37}, "structure": {"origin_choice": 2, "cell": {"a": 7.467, "c": 14.782}, "sites": [["Lu", "8b", 0, 0.25, 0.125], ["Rh", "32g", 0.1162, 0.096, 0.4384], ["B", "32g", 0.1382, 0.0801, 0.2932]], "relaxed_in": "r²SCAN", "starting_structure": "a calculated one from the Materials Project"}, "ground_state": {"method": "r²SCAN", "program": "dft", "energy_above_hull_meV_per_atom": 26, "magnetic_order": "none"}, "notes_on_the_results": {"notes": ["The free electrons' plasma energy is 2.35 eV (2.4 across c and 2.2 along c). The mean ε₁ first rises through zero at 1.15 eV, but with an ε₂ of 22 that is too damped to count as a plasmon. The lowest zero that is sharp, or has little loss, is the plasmon at 21.51 eV.", "The mean ε₂ of the transitions between bands is already over 1 at 0.3 eV, the lowest energy that is looked at, so no onset is given. A clear window, in which it stays under 1 just above the plasmon, is looked for only where the plasmon lies under 5 eV.", "At 633 nm, depending on the polarisation, it reflects 51% across c and 53% along c, a contrast of 2 points.", "The absorption of a small sphere of it in water has no strong, clear peak between 0.5 and 5 eV, but rises to 46 μm² per μm³ by 5 eV. The sphere's plasmon needs ε₁ near −3.5 and a small ε₂.", "From 3.58 eV to 3.99 eV, ε₁ is negative for one polarisation and positive for another, and that is the widest of several such stretches. But to count as hyperbolic it has to be larger in size than ε₂ in both, and no such range is 0.05 eV wide. Within that stretch it comes nearest at 3.83 eV, where ε is −0.80 + 8.8i across c and 0.82 + 9.1i along c.", "The remaining notes are on the crystal's structure and ground state.", "Another structure of this formula, one from the Materials Project in space group Ccce, lies 6 meV per atom below the crystal."]}, "run_times": {"this_property": ["r²SCAN single point with independent-particle optics (36 atoms, 147 k-points, 446 bands, k·p interpolation between the k-points): 2.2 min on 16 vCPUs (Intel Xeon)."]}}